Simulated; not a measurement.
{"material": "amorphous Ni₆₉Si₁₉Mg₁₂", "nominal_atomic_percent": {"Mg": 12.0, "Ni": 69.0, "Si": 19.0}, "how_its_cells_were_made": "The learned potential PET-MAD-S 1.6 cooled 6 melts of about 100 atoms (starting temperature 1800 to 1900 K) at 20 to 21 K/ps, with its pressure corrected to DFT's, to 45% of their starting temperature, and then to 300 K in a few ps. VASP, in r²SCAN at one k-point, without spin, then relaxed each glass's atoms and volume at 0 K. So fast a quench leaves more disorder than a real glass has, and the composition may really crystallise or unmix.", "cell": "Number 4 of 6. One cell's values scatter about the glass's.", "atoms_in_the_cell": {"Mg": 12, "Ni": 69, "Si": 19}, "structure": {"method": "A learned potential's quench, relaxed in r²SCAN by VASP.", "cubic_cell_side_angstrom": 10.522, "positions_angstrom": {"Mg": [[5.01, 9.84, 10.11], [8.84, 1.6, 8.82], [10.5, 1.59, 5.97], [2.35, 5.44, 8.5], [7.39, 8.12, 5.6], [2.17, 9.83, 9.42], [4.79, 7.07, 6.53], [2.41, 8.11, 6.94], [6.88, 1.36, 0.53], [0.26, 4.04, 1.16], [6.66, 7.17, 0.04], [9.93, 4.63, 3.84]], "Ni": [[4.04, 4.42, 6.38], [6.14, 2.82, 4.78], [10.02, 6.0, 8.07], [2.32, 5.28, 0.7], [8.38, 3.65, 5.43], [0.93, 1.36, 8.53], [1.41, 2.3, 2.77], [0.39, 9.85, 7.3], [4.94, 8.17, 1.92], [1.6, 9.68, 5.13], [6.73, 1.08, 3.06], [2.67, 1.12, 0.74], [6.83, 9.59, 1.57], [0.8, 8.73, 3.0], [2.35, 1.52, 4.94], [4.62, 2.19, 0.03], [0.04, 7.64, 6.27], [5.71, 9.49, 3.74], [9.09, 0.1, 1.19], [6.6, 5.44, 6.14], [7.53, 1.9, 6.75], [4.6, 9.86, 7.6], [3.96, 10.01, 5.38], [1.77, 4.78, 3.11], [9.34, 7.34, 3.84], [1.94, 3.09, 7.23], [8.24, 9.73, 3.58], [5.55, 5.49, 8.43], [0.26, 6.03, 10.26], [2.55, 7.12, 2.33], [6.1, 5.83, 2.07], [8.19, 4.19, 7.73], [4.73, 0.38, 1.86], [8.87, 8.27, 1.58], [0.03, 0.46, 3.58], [8.98, 5.91, 5.95], [2.25, 3.15, 9.87], [4.34, 1.88, 6.42], [10.5, 3.69, 9.08], [6.64, 3.39, 9.39], [0.3, 6.48, 2.07], [4.75, 4.59, 0.14], [7.79, 3.47, 2.92], [8.45, 1.55, 4.46], [10.06, 10.0, 9.56], [4.22, 7.65, 8.96], [8.54, 5.85, 1.72], [2.67, 0.05, 3.13], [6.37, 8.12, 8.24], [3.75, 3.26, 3.94], [3.39, 1.31, 8.69], [7.55, 5.69, 4.01], [8.74, 2.94, 0.48], [8.5, 5.12, 9.9], [1.26, 5.55, 6.11], [9.01, 7.51, 9.89], [0.28, 1.69, 0.22], [7.7, 9.59, 9.86], [2.15, 7.4, 10.06], [5.44, 3.05, 2.23], [6.26, 0.32, 5.59], [2.86, 9.19, 1.22], [3.99, 5.23, 2.47], [0.47, 8.49, 0.61], [8.78, 8.63, 7.8], [8.59, 10.4, 6.18], [5.77, 1.41, 8.43], [3.19, 6.1, 4.66], [5.37, 7.08, 4.11]], "Si": [[1.09, 6.87, 4.28], [6.97, 10.2, 7.74], [0.93, 10.51, 1.52], [7.77, 6.42, 8.03], [5.38, 4.84, 4.23], [1.97, 3.72, 5.09], [4.64, 1.18, 4.03], [3.17, 3.28, 1.56], [2.41, 0.45, 6.91], [9.97, 9.26, 4.93], [9.43, 1.98, 2.41], [6.05, 3.48, 7.06], [6.98, 4.25, 0.87], [7.17, 7.7, 2.87], [4.06, 6.71, 0.5], [3.48, 8.44, 3.87], [10.25, 4.08, 6.83], [0.37, 7.98, 8.7], [4.21, 3.45, 8.62]]}}, "density": {"method": "The volume that VASP's r²SCAN gave after the learned potential's quench.", "known_error": "Against 31 measured amorphous metals it was 3% high on average, and its root-mean-square error in a change was 9%.", "g_per_cm3": 6.95}, "resistivity": {"method": "Calculated by the Kubo–Greenwood formula, in r²SCAN without spin, by our plane-wave PAW DFT code, at 500 eV on a shifted 3×3×3 mesh. The formula's delta function is broadened to a half-width of 0.1 eV at 1/e of its height. The conductivity is averaged over the axes. The structure is VASP's relaxed one, with no thermal motion, so the temperature enters only by the Fermi function. Spin–orbit coupling, localisation beyond the cell, and a real sample's impurities, voids and surfaces are left out.", "known_error": "It narrowly missed our bar on 93 measured amorphous metals with under 40% of Mn, Fe and Co. It was about 10% low on average, and the root-mean-square error of the logarithm was 26% (32% among films), against 53% for one constant. By a split made afterwards, the 71 that are based on transition metals give 21% against 28%, with 83% of clearly different pairs in the right order, where our bar is 85%. All ten that measure over 300 µΩ cm came out at 0.4 to 0.7 of that. Only one of the 93 held nitrogen, and none was a boride or phosphide of an early transition metal.", "at_300_k_microohm_cm": 104.0, "at_other_broadenings_microohm_cm": {"0.05 eV": 112.0, "0.2 eV": 111.0, "0.4 eV": 127.0}, "notes_on_the_results": {"cautions": ["Among the checked alloys that were calculated at 100 to 200 µΩ cm, one constant did as well as this method (22%), so a small difference from another such alloy may not be real."]}}, "density_of_states": {"method": "Our sums over the same levels, in r²SCAN without spin, by our plane-wave PAW DFT code, each broadened by exp(−x²/s²) with s = 0.15 eV, and counting both spins.", "known_error": "It wasn't checked against measurements. A measured Sommerfeld coefficient is larger than the bare one, by the electrons' coupling to vibrations and spins.", "at_the_fermi_level_per_ev_and_atom": 0.69}, "run_times": ["r²SCAN ground state and Kubo–Greenwood sums in our DFT code (100 atoms): 196 s on 16 vCPUs (AMD EPYC)."]}